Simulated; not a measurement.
{"formula": "Mn3B7O13I", "space_group": "F-43c", "property": "lattice thermal conductivity", "of": {"temperature_K": 600}, "method": {"name": "the phonons' Boltzmann equation with three-phonon, four-phonon and isotope scattering but none by spins, and wave-like tunnelling between branches, on forces from r²SCAN+U", "program": "The DFT code, phono3py 4.13 and FourPhonon 1.3, with our own scripts for the force constants", "known_error": "In our tests near 300 K, some in PBEsol, crystals that were too anharmonic for this method or had imaginary modes came out at 0.3 to 4 times the measured value."}, "notes": ["The crystal is taken as perfectly ordered, and any mixing of its elements on one kind of site, as in a solid solution, would usually lower the conductivity, and greatly if their masses differ widely.", "Wavevectors q are in the reciprocal axes of the conventional cell.", "The values leave out spin–orbit coupling.", "The remaining notes are on the crystal's structure and ground state.", "In our tests on oxides of divalent Mn or Ni, the gap in r²SCAN with a U was mostly too narrow, by up to 1.8 eV.", "r²SCAN+U can choose the wrong magnetic order, or give one to a crystal that really has none."], "caution": "Some of these results are doubtful; see the notes after them.", "structure": {"cell": {"a": 12.321}, "sites": [["Mn", "24c", 0, 0.25, 0.25], ["B", "24d", 0.25, 0, 0], ["B", "32e", 0.0794, 0.0794, 0.0794], ["O", "8a", 0, 0, 0], ["O", "96h", 0.022, 0.0938, 0.1798], ["I", "8b", 0.25, 0.25, 0.25]], "relaxed_in": "r²SCAN+U (U = 1.7 eV on Mn)", "starting_structure": "a calculated one from the Materials Project"}, "values": {"conductivity_W_per_m_K": null}, "ground_state": {"method": "r²SCAN+U", "program": "dft", "energy_above_hull_meV_per_atom": 0, "magnetic_order": "antiferromagnetic"}, "notes_on_the_results": {"notes": ["The conductivity isn't settled, since at 600 K the calculated widths of its phonons are on average 16.4% of their frequencies, counting none as over 100%, and we trust this perturbation theory only up to 8%. The fitted force constants give no imaginary phonon.", "The solution itself came to 2.16 W/(m K), as a mean over directions. That and the figures below may be far off, and count as no values. In our tests, crystals that were too anharmonic mostly came out at 0.4 to 0.9 times their measured conductivities, but CuI at 4 times. The force constants were fitted to the forces in 30 randomly displaced supercells, with Born charges found by perturbation theory with PBEsol+U, on the crystal as relaxed in that, with a U of 3.9 eV on Mn.", "The forces are those of the antiferromagnetic state that was calculated, at 0 K. Its spins then have less symmetry than the crystal, so the fit averages the force constants over their domains, and misses the harmonic forces by 0.7%. Heat that the spins carry is left out, and so is their scattering of phonons. That scattering would lower the lattice's part, above all where the spins are disordered. In our test at 300 K, MnF₂, MnO and MnTe, and NiO and Fe₂O₃ with a U, came out at 0.7 to 1.4 times their measured conductivities, but Cr₂O₃ at 3.4 times.", "The heat capacity is 3.49 MJ/(m³ K). In displacements as large as classical thermal motion's, the cubic forces are 14% of the harmonic ones. The strongest bonds set that figure, which says little of a loosely held atom. Over all the modes, most of which carry little heat, the phonons' widths are on average 16.4% of their frequencies. Four-phonon collisions make 15% of the scattering of those that carry the heat.", "Half of the heat is carried by phonons below 129 cm⁻¹, and nine tenths below 868, in a spectrum that reaches 1244. Half is carried by free paths of over 1.3 nm, in modes that hold 2.2% of the heat capacity. Half is carried by phonons that are faster than 3.0 km/s, and half by those that live longer than 0.49 ps. These medians follow whichever modes still carry the heat, so more scattering can raise them.", "By frequency, in steps of 100 cm⁻¹ from zero, the shares of the heat are 44, 14, 8, 2, 1, 7, 4, 5, 8 and 4%, with 4% above 1000. By branch, counted from the lowest at each wavevector, the first 6 carry 17, 18, 6, 0, 0 and 0%, and the other 138 together 57%.", "These are the 8 modes with the largest shares of the heat on this mesh of 125 wavevectors, each with its number of equivalent wavevectors, its frequency, speed and lifetime, and their joint share: branch 1 at q = (1/5, 1/5, 1/5), ×8, 44 cm⁻¹, 3.9 km/s, 5.7 ps, 10.2%; branch 2 at q = (1/5, 1/5, 1/5), ×8, 44 cm⁻¹, 3.9 km/s, 5.7 ps, 10.2%; branch 2 at q = (2/5, 0, 0), ×6, 44 cm⁻¹, 3.4 km/s, 3.9 ps, 3.9%; branch 1 at q = (2/5, 0, 0), ×6, 44 cm⁻¹, 3.4 km/s, 3.9 ps, 3.9%; branch 14 at q = (2/5, 0, 0), ×6, 126 cm⁻¹, 6.6 km/s, 1.6 ps, 3.8%; branch 3 at q = (1/5, 1/5, 1/5), ×8, 64 cm⁻¹, 4.1 km/s, 1.5 ps, 3.0%; branch 2 at q = (2/5, 2/5, 0), ×12, 64 cm⁻¹, 2.1 km/s, 3.8 ps, 2.4%; branch 3 at q = (2/5, 0, 0), ×6, 72 cm⁻¹, 3.2 km/s, 2.1 ps, 1.8%. The modes nearest Γ also stand for the longer waves that the mesh misses, so their shares, and those of the lowest frequencies, depend on the mesh. The four-phonon rates are sampled at random, so the lifetime and share of a mode that is scattered mostly that way can be far off.", "It would be 9% higher without four-phonon scattering, the same with one isotope of each element, and the same by relaxation times. Tunnelling between modes gives 61% of it, or 1.3 W/(m K), which is left out of the shares of the heat above. Our own correction for the longest sound waves, which phono3py's mesh samples poorly, gives 6% of the conductivity. In grains of 100 nm, whose walls scatter every phonon, it is 2.09 W/(m K), or 97% as much. That includes 1.3 W/(m K) of tunnelling, which was calculated again with the walls' scattering added to the modes' widths. Of the heat in those grains, tunnelling aside, half is carried below 167 cm⁻¹ and nine tenths below 878, and the lowest three branches carry 38%. Tunnelling isn't calculated again for the mean values without four-phonon scattering and with one isotope of each element, but is held at 1.3 W/(m K).", "By the fitted force constants, the lowest optical mode at Γ is 72 cm⁻¹, with 87% of its kinetic energy on Mn; and the lowest mode of the waves that double the cell, at X, is 66 cm⁻¹, moving the atoms mostly across the wavevector, with 71% of its kinetic energy on Mn and 28% on I. A mode can be low because its atoms are heavy, so these shares needn't show which atom is held most loosely.", "At 600 K its phonons are strongly damped. Heat then also shifts their frequencies, which is left out, and can change the value by a third or more.", "A separate calculation of its harmonic spectrum, by frozen waves, found no imaginary mode at its own wavevectors."]}, "run_times": {"this_property": ["Drawing of randomly displaced supercells: 4 s on 4 vCPUs (AMD EPYC).", "r²SCAN+U single point, 34 runs (spin-polarised): from 20 s (144 atoms, 2 k-points) to 99 s (240 atoms, 4 k-points) on 16 vCPUs (AMD EPYC), summing to 28 min.", "PBEsol+U single point, 2 runs (48 atoms, spin-polarised): 15 s (3×3×3 k-mesh) and 44 s (5×5×5 k-mesh) on 16 vCPUs (AMD EPYC).", "PBEsol+U relaxation (48 atoms, 3×3×3 k-mesh, spin-polarised, 6 steps): 25 s on 16 vCPUs (AMD EPYC).", "PBEsol+U single point with band energies, 2 runs (48 atoms, 5×5×5 k-mesh, spin-polarised): 69 s (bands at 31 k-points) and 85 s (bands at 43 k-points) on 16 vCPUs (AMD EPYC).", "PBEsol+U DFPT permittivity and Born charges with their ground state (48 atoms, 3×3×3 k-mesh, further k-points of its own for the field's response, spin-polarised): 2.9 min on 16 vCPUs (AMD EPYC).", "phono3py and FourPhonon, phonon Boltzmann transport with three-phonon scattering and randomly sampled four-phonon processes, after a fit of force constants to given forces (48 atoms, 125 three-phonon q-points): 3.9 min on 16 vCPUs (AMD EPYC).", "Together these used 10 vCPU-hours."]}}